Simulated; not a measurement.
{"subject": "Segregation of B to the coincidence interface of Mo(110) with N-terminated TiN(111)", "series": ["Guests at the coincidence interface of Mo(110) with N-terminated TiN(111), in which the guest changes", "B at the interfaces of Mo (bcc), in which the other material or the faces that meet changes"], "method": "Plane-wave PAW r²SCAN, at a cutoff of 510 eV, with no spin–orbit coupling, zero-point energy or entropy. The periodic cell has 174 sites and one guest for every 0.98 nm² of the interface, 7.7 Å from its images. Its size is fixed, and its second interface, whose atoms are held, is 12.5 Å away across the Mo. The learned potential PET-MAD proposed forms at the interface from 102 starts. r²SCAN relaxed 9 of those forms, mostly the likeliest to be lowest. The perfect crystal, in a cell of 128 sites, was searched likewise. The starts had the guest both on sites and in holes, and an atom that it replaces goes to the perfect crystal. A guest beside a vacancy wasn't tried, and a large one may lie lower there. Nor was it tried on the sites of the TiN or inside that, where it may lie lower. Relaxations ran to 0.015 eV/Å, looser than the program's default, on 4 k-points with a Gaussian smearing of 0.25 eV. Each energy is a single point on 27 k-points, at a smearing of 0.15 eV, with a search for lower electronic states, extrapolated to no smearing. In those the program solves a few k-points and interpolates to the rest, which isn't its default, and the search's trials take a coarser mesh. The other cells' meshes are about as dense. The other methods are such single points on r²SCAN's lowest structures, scaled to their own volume of Mo: PBEsol (480 eV, lengths × 0.9932) and RPBE (480 eV, lengths × 1.008). Neighbours are an element's atoms up to 1.25 times as far as its nearest. A segregation energy is a form's energy less that of the guest's lowest form in the perfect crystal, so a negative one means that the interface binds it. Whether the guest would dissolve or precipitate isn't tested.", "known_errors": "In our tests on 6 cases at interfaces, twice the area moved the lowest segregation energy by 0.04 eV on average (8% of the mean size, and at most 0.11 eV), and the change in the work of separation by 0.07 eV on average (8% of the mean size, and at most 0.18 eV). Harder searches on other potentials found a form over 0.05 eV lower, in the bulk or at the interface, in none of 20 random cases, and on the faces in 4 of 20. None of those tests had a compound wire or SiO2. ", "lab_check": "Too few measurements could be compared to pass or fail our segregation energies at interfaces. Against the only one, a loosely measured enthalpy at Al's interface with Al₂O₃, r²SCAN bound the guest too weakly, by 57% of the measured size.", "clean_interface": {"method": "r²SCAN", "surface_cells_of_wire_and_partner": [14, 13], "angle_between_their_shortest_lattice_vectors_deg": 0.8, "wire_strain_percent": 0, "partner_principal_strains_percent": [0.2, -2.7], "wire_thickness_A": 12.5, "partner_thickness_A": 8.9, "wire_atoms_in_a_full_layer": 14, "wire_atoms_added_at_the_interface": -1, "wires_outer_layers": [{"atoms": 13, "spacing_from_the_partners_first_layer_A": 1.27}], "pairs_across_the_interface": {"Mo-N": {"shortest_A": 2.07, "within_2.7_A": {"pairs_per_nm2": 39.7, "mean_A": 2.13}}, "Mo-Ti": {"shortest_A": 2.92, "within_3.77_A": {"pairs_per_nm2": 39.7, "mean_A": 3.05}}}, "work_of_separation_J_m2": 5.24, "parted_face": "The faces keep the interface's own arrangement or number of atoms, so they aren't both perfect.", "work_of_adhesion_against_a_perfect_face_J_m2": 4.75, "work_of_parting_one_layer_within_the_wire_J_m2": 5.84, "found_by": "learned potentials' searches over translations and the number of the wire's atoms, with the lowest forms relaxed in r²SCAN. The orientation and termination were chosen, and the interface was kept sharp."}, "in_the_perfect_crystal": [{"form": "interstitial", "r²SCAN": {"nearest_site_of_the_clean_cell_A": 1.58, "guest_to_neighbours_A": {"Mo": [1.98, 1.98, 2.2, 2.2, 2.21, 2.21]}, "guest_Voronoi_volume_A3": 9.6, "largest_move_of_the_host_A": 0.41, "guest_Bader_charge_e": -1.09}}, {"form": "in place of Mo", "r²SCAN": {"site_without_the_guest": {"neighbours": "14 Mo at a mean 2.91 Å", "Voronoi_volume_A3": 15.6}, "guest_off_that_site_A": 0.5, "guest_to_neighbours_A": {"Mo": [2.45, 2.45, 2.45, 2.46, 2.62, 3.01, 3.02, 3.03, 3.03]}, "guest_Voronoi_volume_A3": 14.9, "largest_move_of_the_host_A": 0.05, "guest_Bader_charge_e": -0.77, "above_the_lowest_eV": 0.35}}], "at_the_interface": [{"form": "interstitial, 1.8 Å from the plane", "such_places_per_nm2": 1.02, "r²SCAN": {"nearest_site_of_the_clean_cell_A": 1.83, "guest_to_neighbours_A": {"Mo": [2.07, 2.08, 2.13, 2.14, 2.14, 2.21]}, "guest_Voronoi_volume_A3": 9.6, "largest_move_of_the_host_A": 0.25, "guest_Bader_charge_e": -1.17, "segregation_energy_eV": -1.64}}, {"form": "interstitial, 1.8 Å from the plane", "such_places_per_nm2": 1.02, "r²SCAN": {"nearest_site_of_the_clean_cell_A": 1.93, "guest_to_neighbours_A": {"Mo": [2.06, 2.09, 2.12, 2.16, 2.16, 2.22]}, "guest_Voronoi_volume_A3": 9.7, "largest_move_of_the_host_A": 0.17, "guest_Bader_charge_e": -1.17, "segregation_energy_eV": -1.61}}, {"form": "interstitial, 2.0 Å from the plane", "such_places_per_nm2": 1.02, "r²SCAN": {"nearest_site_of_the_clean_cell_A": 1.8, "guest_to_neighbours_A": {"Mo": [2.07, 2.15, 2.2, 2.2, 2.22, 2.48, 2.51]}, "guest_Voronoi_volume_A3": 10.3, "largest_move_of_the_host_A": 0.28, "guest_Bader_charge_e": -1.11, "segregation_energy_eV": -1.55}}, {"form": "interstitial, 2.0 Å from the plane", "such_places_per_nm2": 1.02, "r²SCAN": {"nearest_site_of_the_clean_cell_A": 1.67, "guest_to_neighbours_A": {"Mo": [2.07, 2.17, 2.21, 2.24, 2.24, 2.42, 2.52]}, "guest_Voronoi_volume_A3": 10.4, "largest_move_of_the_host_A": 0.42, "guest_Bader_charge_e": -1.1, "segregation_energy_eV": -1.54}}, {"form": "interstitial, 2.1 Å from the plane", "such_places_per_nm2": 1.02, "r²SCAN": {"nearest_site_of_the_clean_cell_A": 1.56, "guest_to_neighbours_A": {"Mo": [2.06, 2.16, 2.21, 2.26, 2.28, 2.37, 2.56]}, "guest_Voronoi_volume_A3": 10.5, "largest_move_of_the_host_A": 0.55, "guest_Bader_charge_e": -1.09, "segregation_energy_eV": -1.38}}, {"form": "interstitial, 1.8 Å from the plane", "such_places_per_nm2": 1.02, "r²SCAN": {"nearest_site_of_the_clean_cell_A": 1.84, "guest_to_neighbours_A": {"Mo": [2.08, 2.08, 2.09, 2.12, 2.27, 2.28], "N": [2.59]}, "guest_Voronoi_volume_A3": 9.9, "largest_move_of_the_host_A": 0.25, "guest_Bader_charge_e": -1.06, "segregation_energy_eV": -1.34}}], "lowest_form": {"segregation_energy_eV": {"r²SCAN": -1.64, "PBEsol": -1.54, "RPBE": -1.45}, "agreement": "The methods agree on the sign. In r²SCAN, PBEsol and RPBE the interface binds the guest. They span 0.19 eV, or 12% of the largest."}, "cohesion": {"method": "The cell is parted between its two materials by 13 Å of vacuum, with a dipole correction, and relaxed. The change in the work of separation is the guest's energy on the faces less that in its lowest form at the interface (Rice and Wang's measure), so a positive one strengthens it and a negative one embrittles it. This is ideal brittle parting, with no plasticity, and it matters only as far as the guest gathers there. r²SCAN relaxed 13 of the potential's forms on the faces. The two materials stay joined at the cell's second interface.", "lab_check": "This sort missed its lab check, of the sign of a guest's effect on adhesion. With the guest in the lowest form that counted on either face, r²SCAN (in some cases r²SCAN+rVV10) had the right sign in 12 of 13 cases where it lowers a measured adhesion, and in 6 of 11 where it raises one (3 of 11 before we found values on oxides' faces unsound, and stopped counting them). With the guest kept on the wire's face those were 9 of 13 and 9 of 11. Most of the measurements are loose, and a bare face can be far more reactive than a real one.", "doubts": ["Some of these results are doubtful; see the notes after them."], "with_the_guest_on_the_face_of_the_wire": {"form": "added, 0.5 Å beneath the outermost plane of the face of Mo, though open to the vacuum", "r²SCAN": {"guest_to_neighbours_A": {"Mo": [2.31, 2.31, 2.34, 2.34, 2.43]}, "largest_move_of_the_host_A": 0.15, "guest_Bader_charge_e": -0.89, "change_in_work_function_eV": 0.02, "segregation_energy_eV": -2.79}, "change_in_work_of_separation_eV_per_guest": {"r²SCAN": -1.14, "PBEsol": -1.24, "RPBE": -1.0}, "at_this_coverage": {"r²SCAN": {"J_m2": -0.19, "percent_of_the_clean_work": -3.5}}, "agreement": "The methods agree on the sign. In r²SCAN, PBEsol and RPBE it lowers the work of this parting, which isn't the easiest. They span 0.24 eV, or 19% of the largest."}, "with_the_guest_on_the_face_of_the_other_material": {"form": "added, 0.3 Å beyond the outermost plane of the face of TiN", "r²SCAN": {"guest_to_neighbours_A": {"N": [1.48, 1.48, 1.49]}, "largest_move_of_the_host_A": 0.31, "guest_Bader_charge_e": 2.21, "change_in_work_function_eV": -0.78, "segregation_energy_eV": -4.05}, "change_in_work_of_separation_eV_per_guest": {"r²SCAN": -2.4, "PBEsol": -3.05, "RPBE": -2.28}, "at_this_coverage": {"r²SCAN": {"J_m2": -0.39, "percent_of_the_clean_work": -7.5}}, "agreement": "The methods agree on the sign. In r²SCAN, PBEsol and RPBE it lowers the work of separation of the interface. They span 0.77 eV, or 25% of the largest."}, "notes_on_the_results": {"doubts": ["Relaxed again without the guest, the host of the form on the Mo ends in another form, 1.34 eV below the clean parted cell in r²SCAN. The guest's energies there count from that host. If it takes that form only once the guest has gone, they're too high by as much.", "So its faces are metastable, and the value of a guest that disturbs them is unsure by up to about 1.4 eV."]}}, "structure": {"about": "The lowest form at the interface, relaxed in r²SCAN, in Å, from the guest outwards. The interface is normal to z.", "cell": [[7.276, 2.573, 0.0], [-1.819, 12.863, 0.0], [-0.276, -3.55, 21.373]], "atoms": "B 0.00 0.00 0.00; Mo -1.43 0.86 -1.22; Mo 1.53 0.78 -1.16; Mo 1.53 -0.81 1.24; Mo -1.61 -0.74 1.20; Mo -0.27 -1.80 -1.14; Mo -0.10 1.88 1.15; N -0.02 -1.54 2.48; N 1.39 1.01 2.48; N -1.53 1.00 2.47; Mo 2.47 -1.82 -1.12; Mo 0.53 -0.54 -3.38; Mo 0.48 3.30 -1.13; Mo 0.08 -3.32 1.18; Mo 2.83 1.83 1.18; Mo -3.02 -1.78 -1.15; Mo -2.98 1.85 1.15; Ti -0.02 0.17 3.75; Mo -0.39 2.02 -3.39; Mo -2.20 -0.56 -3.39; Mo -2.29 3.32 -1.12; N -2.98 -1.57 2.52; N 3.01 -1.57 2.53; N -0.04 3.58 2.47; Mo -2.88 -3.30 1.20; Mo 2.35 2.04 -3.41; Mo 0.52 -4.44 -1.17; Ti -1.42 -2.39 3.74; Ti 1.52 -2.38 3.73; Mo 3.10 -3.33 1.21; Mo 3.26 -0.54 -3.37; Mo 3.22 3.31 -1.13; Ti 2.91 0.17 3.76; Ti -2.95 0.16 3.75; Mo -1.29 -3.11 -3.39; Mo 1.43 4.43 1.16; Mo -1.45 4.44 1.15; Mo 1.43 -3.10 -3.39; Ti 1.41 2.72 3.74; Ti -1.52 2.73 3.73; N -1.37 -4.08 2.46; N 1.60 -4.07 2.44; Mo -2.15 -4.38 -1.13; Mo -3.15 2.04 -3.39; N 2.86 3.57 2.47; N 1.46 -0.68 4.94; N -1.47 -0.68 4.95; N -2.94 3.58 2.44; N -0.06 1.88 4.95; Mo 3.20 -4.44 -1.17; Mo -1.28 0.73 -5.60; Mo -1.33 4.59 -3.37; Mo 1.45 0.73 -5.62; Mo 1.40 4.59 -3.37; N 0.08 -3.25 4.90; Mo -0.39 -1.83 -5.62; Mo -0.48 5.84 -1.12; N 2.87 1.88 4.96; N -2.98 1.87 4.93; Mo -1.15 -5.85 1.20; Ti 0.16 -4.94 3.67; Mo 4.15 -3.11 -3.38; Mo 1.83 -5.82 1.18; Mo -4.34 4.46 1.14; Mo 2.32 -1.83 -5.61; Mo 2.25 5.84 -1.12; Ti 0.02 -1.55 6.17; Ti -0.10 5.31 3.67; Ti 1.42 1.02 6.23; Ti -1.51 1.02 6.23; Mo 0.53 3.30 -5.58; N -2.86 -3.25 4.94; N 3.04 -3.26 4.88; Mo -0.41 -5.69 -3.37; Mo -3.10 -1.84 -5.63; N 1.37 4.45 4.91; Ti -2.81 -4.94 3.71; N 1.43 6.17 2.43; N -1.56 4.45 4.89; Mo -2.21 3.30 -5.56; Ti 3.11 -4.96 3.65; Mo -4.06 4.59 -3.38; Ti 2.97 -1.56 6.14; Ti -2.92 -1.56 6.20; Ti 2.83 5.30 3.71; N 0.31 -6.68 2.43; Mo 0.49 -4.40 -5.58; Ti -0.09 3.59 6.18; Mo -1.38 -7.02 -1.15; Mo 3.26 3.29 -5.59; Mo -2.23 -4.40 -5.60; N -0.03 0.17 7.48; Ti -1.36 -4.13 6.12; Ti 1.59 -4.11 6.12; N -2.66 -6.66 2.43; N -1.28 -5.83 4.86; Ti 2.84 3.60 6.20; Ti -3.03 3.59 6.16; N 1.66 -5.83 4.85; Mo 3.22 -4.40 -5.58; N 1.52 -2.40 7.37; Mo 0.50 7.15 -3.37; N -1.43 -2.40 7.42; Mo 0.51 -0.54 -7.90; N 2.91 0.16 7.44; N -2.96 0.16 7.47; N -1.54 2.74 7.43; N 1.38 2.74 7.47; Mo -0.41 5.88 -5.56; Mo -0.38 2.03 -7.86; Mo -2.21 -0.54 -7.87; Mo 2.32 5.88 -5.55; Mo 2.33 2.05 -7.86; Ti -1.22 -7.53 3.66; Mo 3.25 -0.56 -7.90; Mo 1.44 -3.15 -7.84; Mo -1.28 -3.15 -7.87; Mo -3.13 2.00 -7.77; Mo -3.14 5.88 -5.57; Ti 1.48 -0.70 8.64; Ti 1.32 6.16 6.13; N 0.14 -4.97 7.32; Ti -1.47 -0.66 8.70; Ti -0.09 1.89 8.74; Ti 0.21 -6.70 6.12; N -0.14 5.33 7.35; Mo -1.30 4.58 -7.75; Mo 1.43 4.57 -7.76; Ti 0.08 -3.28 8.58; N -2.81 -4.98 7.34; Ti 2.87 1.90 8.68; Ti -3.03 1.92 8.63; N 3.08 -4.96 7.31; Mo 4.16 -3.15 -7.83; Ti -2.73 -6.69 6.11; N 2.79 5.32 7.38; Ti -2.85 -3.29 8.62; Ti 3.04 -3.27 8.57; Ti 1.31 4.50 8.57; Ti -1.62 4.52 8.54; Mo -4.04 4.60 -7.76; N 0.02 -1.68 9.85; N -2.68 -8.40 4.87; N 1.56 0.90 9.94; Mo -0.41 -1.91 -10.00; N -1.63 1.12 10.07; Mo -1.14 0.80 -10.20; Mo 1.57 0.83 -10.17; Ti -1.30 -5.81 8.54; Ti 1.62 -5.78 8.52; N 2.91 -1.71 9.87; N -2.85 -1.71 9.90; Mo 2.27 -1.92 -10.06; Mo 0.52 7.18 -7.73; N -1.26 -7.53 7.32; N -0.21 3.79 9.92; Mo -3.08 -1.91 -10.01; N 1.55 -4.17 9.71; Mo -2.30 3.20 -9.94; N -1.38 -4.22 9.75; Mo 0.41 3.45 -10.17; Mo -2.22 7.16 -7.80; N 2.66 3.79 9.96; N -3.07 3.76 9.87; Mo 0.46 -4.53 -10.11; Mo 3.30 3.38 -10.15; Mo -2.30 -4.58 -10.12; Mo -0.31 5.96 -9.86; Mo 2.32 5.85 -9.95; N 0.19 -6.60 9.77; Mo -2.98 5.75 -10.04; N -2.76 -6.68 9.71; Ti -2.73 -8.34 8.51; N 3.15 -6.53 9.87; Mo 1.46 8.34 -10.08"}, "run_times": ["relaxations with the learned potential PET-MAD, which propose the guest's sites, 4 runs (128 to 174 atoms): 59 to 919 s each on 16 vCPUs (AMD EPYC, Intel Xeon).", "r²SCAN relaxation, 15 runs (128 to 175 atoms): 151 to 2,081 s each on 8 vCPUs (AMD EPYC, Intel Xeon).", "r²SCAN single point, with a search for lower electronic states, in the DFT code, 4 runs (128 to 174 atoms): 33 to 81 s each on one H200.", "PBEsol stresses of the perfect crystal, for its lattice, in the DFT code (1 atoms): 5 s on 16 vCPUs (AMD EPYC).", "PBEsol single point, with a search for lower electronic states, in the DFT code, 3 runs (129 to 174 atoms): 30 to 38 s each on one H200.", "PBEsol single point, with a search for lower electronic states, in the DFT code, 2 runs (128 to 175 atoms): 269 to 683 s each on 16 vCPUs (AMD EPYC).", "RPBE stresses of the perfect crystal, for its lattice, in the DFT code (1 atoms): 4 s on 16 vCPUs (AMD EPYC).", "RPBE single point, with a search for lower electronic states, in the DFT code, 3 runs (129 to 174 atoms): 17 to 40 s each on one H200.", "RPBE single point, with a search for lower electronic states, in the DFT code, 2 runs (128 to 175 atoms): 164 to 415 s each on 16 vCPUs (AMD EPYC).", "r²SCAN single point, with a search for lower electronic states, in the DFT code, 7 runs (174 to 175 atoms): 825 to 1,356 s each on 16 vCPUs (AMD EPYC, Intel Xeon).", "r²SCAN relaxation (174 atoms): 18 s on one H200.", "r²SCAN relaxation, 26 runs (173 to 175 atoms): 352 to 2,069 s each on 16 vCPUs (AMD EPYC, Intel Xeon, Intel Xeon 6975P-C).", "r²SCAN relaxation, 4 runs (173 to 174 atoms): 29 to 50 s each on one H100.", "r²SCAN single point, with a search for lower electronic states, in the DFT code, 3 runs (174 to 175 atoms): 91 to 147 s each on one H100.", "PBEsol single point, with a search for lower electronic states, in the DFT code, 3 runs (174 to 175 atoms): 42 to 44 s each on one H100.", "RPBE single point, with a search for lower electronic states, in the DFT code, 3 runs (174 to 175 atoms): 41 to 53 s each on one H100."]}